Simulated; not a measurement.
{"formula": "Ge3N4", "space_group": "P6_3/m", "property": "point defect", "of": {"defect": "O on N's site", "site": ["N", "2c", "1/3", "2/3", 0.25]}, "method": {"name": "HSE06 supercell at one k-point, with the atoms held where r²SCAN left them after a search in PBEsol, and corrected for its size", "program": "VASP 6.6.1, with our DFT code for the band gap and the permittivities, and pydefect 0.10.1 for the correction", "known_error": "Twenty donors' levels were 0.13 eV from measured ones on average, but the eight deeper than 0.1 eV were 0.3 off and the worst 1.2."}, "notes": ["Only the nearest neighbours are listed, so longer bonds may be left out.", "The remaining notes are on the crystal's structure and ground state.", "The gap in r²SCAN is typically 20 to 30% too narrow, by our tests."], "caution": "Some of these results are doubtful; see the notes after them.", "structure": {"cell": {"a": 8.044, "c": 3.08}, "sites": [["Ge", "6h", 0.1714, 0.4063, 0.25], ["N", "2c", "1/3", "2/3", 0.25], ["N", "6h", 0.3306, 0.3028, 0.25]], "relaxed_in": "r²SCAN", "starting_structure": "a calculated one from the Materials Project"}, "values": {"host_band_gap_eV": 3.7, "stable_charges": [1, -1], "transition_levels": [{"charges": "+1/-1", "above_valence_band_eV": 3.05, "below_conduction_band_eV": 0.65}]}, "ground_state": {"method": "r²SCAN", "program": "our DFT code", "energy_above_hull_meV_per_atom": 0, "magnetic_order": "none"}, "notes_on_the_results": {"notes": ["Charges from +1 to −1 were calculated, in a supercell of 84 atoms whose images lie 10.1 Å apart. There, at one mean-value k-point, away from Γ, VASP relaxed ten defect structures with PBEsol, and then, with r²SCAN, the best at each charge that the defect held. A relaxation stops, often at its first step in the second functional, once it is predicted to gain under 4 meV more in the first or 8 meV in the second, and that gain is counted. One that runs out of steps may have up to 50 meV left. The size correction (after Kumagai and Oba) uses a static permittivity of 9.2 to 9.4 by axis. Of two sites it is on the one that is lowest at a charge of +1, by 0.33 eV in PBEsol. Its other charges were started only there, and on another site its levels may differ.", "VASP then ran HSE06 on four of the defect's structures and on the perfect cell, with the atoms held. Those are the states that were stable in r²SCAN or might become so, and the hybrid hasn't tested any other charge. The valence-band top is the perfect cell's highest level, moved by r²SCAN's step from its k-point to the true top, and the gap of 3.7 eV is HSE06's by our DFT code.", "As the Fermi level rises through the gap, the defect's charge goes from +1 to −1. (+1/−1) lies 3.05 eV above the valence-band top and 0.65 eV below the conduction-band bottom. It takes more than one electron at once (negative U), and there the charge 0 lies 0.52 eV higher.", "Counting from the valence-band top, the study from r²SCAN's energies, in the same gap, has (+1/−1) at 2.94 eV.", "At a charge of +1, it has 3 Ge at 1.90 Å, where N had 3 Ge at 1.83 Å. At a charge of −1, it has 2 Ge at 1.78 Å, where N had 3 Ge at 1.83 Å (of which 1 Ge is now 3.53 Å away), and one Ge atom has moved 1.6 Å away from the defect's site.", "HSE06 often makes so wide a gap too narrow, by a few tenths of an eV or, in the widest, by over 2 eV, so levels may lie further from one edge or both than is given, and one just inside the true gap may be missed."]}, "run_times": {"this_property": ["Our DFT code, r²SCAN single point (14 atoms, 72 k-points): 7 s on 4 vCPUs (AMD EPYC).", "Our DFT code, HSE06 single point (14 atoms, 72 k-points): 19 s on 16 vCPUs (AMD EPYC).", "Our DFT code, r²SCAN single point with band energies (14 atoms, 160 k-points, bands at 4 k-points): 11 s on 4 vCPUs (AMD EPYC).", "Our DFT code, r²SCAN DFPT Γ-point phonons, permittivity and Born charges with their ground state (14 atoms, 144 k-points, further k-points of its own for the field's response): 40 s on 16 vCPUs (AMD EPYC).", "pydefect, finite-size charge corrections, 14 runs: 2 to 3 s each on 4 vCPUs (AMD EPYC), summing to 33 s.", "Its runs, timed or not, include those on the perfect crystal, and the semilocal search for the defect's structures."]}}